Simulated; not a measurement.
{"formula": "MgNi2RuC", "space_group": "P4/mmm", "property": "plasma frequency and Fermi velocity", "method": {"name": "r²SCAN", "program": "The DFT code and BoltzTraP2 26.3.1", "known_error": "In our tests on 28 metals, its plasma frequencies missed the measured ones by 13% in the median and were mostly too high, most of all in the magnets Fe and FeSn, at 1.7 and 2.6 times the measured."}, "notes": ["BoltzTraP2 interpolated the bands from 2028 irreducible k-points. The sums over the Fermi surface are at 300 K, without spin–orbit coupling. The plasma frequency is Drude's, unscreened. All electrons are taken to have one mean free path λ, which isn't calculated. Correlations that make electrons heavier are left out."], "caution": "Some of these results are doubtful; see the notes after them.", "structure": {"cell": {"a": 3.807, "c": 3.976}, "sites": [["Mg", "1a", 0, 0, 0], ["Ni", "2e", 0, 0.5, 0.5], ["Ru", "1c", 0.5, 0.5, 0], ["C", "1d", 0.5, 0.5, 0.5]], "relaxed_in": "r²SCAN", "starting_structure": "a calculated one from the Alexandria database"}, "values": {"plasma_frequency_eV": 1.47, "rms_fermi_velocity_1e5_m_per_s": 3.11, "resistivity_times_mean_free_path_1e-16_ohm_m2": 81.1, "lowest_plasma_frequency_eV": 1.31, "highest_plasma_frequency_eV": 1.73, "resistivity_times_mean_free_path_along_best_axis_1e-16_ohm_m2": 60.1, "resistivity_times_mean_free_path_along_worst_axis_1e-16_ohm_m2": 98.3}, "ground_state": {"method": "r²SCAN", "program": "dft", "energy_above_hull_meV_per_atom": 11, "magnetic_order": "none"}, "notes_on_the_results": {"notes": ["The plasma frequency is 1.31 eV in the ab plane and 1.73 along c, with a root mean square of 1.47. On their own k-mesh, these sums have 0.098 states per eV and atom at the Fermi level.", "The resistivity times λ is 98.3 × 10⁻¹⁶ Ω m² in the ab plane and 60.1 along c, with a harmonic mean of 81.1.", "In this method it has few carriers, whose number rests on a slight overlap of the bands, so these figures are only rough."]}, "run_times": {"this_property": ["r²SCAN single point with band energies, 6 runs (5 atoms, 700 k-points): from 10 s (bands at 128 k-points) to 17 s (bands at 320 k-points) on 4 vCPUs (AMD EPYC), summing to 83 s.", "r²SCAN single point with band energies (5 atoms, 700 k-points, bands at 2,028 k-points): 9 s on 16 vCPUs (AMD EPYC).", "BoltzTraP2, band interpolation and Boltzmann transport, 4 runs (5 atoms): from 4 s (5 bands, 128 irreducible k-points) to 31 s (5 bands, 2,028 irreducible k-points) on 4 vCPUs (AMD EPYC), summing to 47 s.", "Together these used 11 vCPU-minutes."]}}